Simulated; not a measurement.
{"formula": "Au2GaGe", "space_group": "R3m", "property": "electric field gradients and quadrupole couplings", "method": {"name": "r²SCAN", "program": "dft", "known_error": "These runs use's own PAW data, which differ from the ground state's."}, "notes": ["The gradients are for atoms at rest. Vzz is the tensor's principal value of largest size. A coupling is the size of eQVzz/h, for the isotope's tabulated quadrupole moment Q (Stone, IAEA, INDC(NDS)-0833, 2021). A site's number counts its element's sites in the structure's order.", "Spin–orbit coupling is left out, which can move the gradients at and beside Au. In our tests it moved some heavy elements' by next to nothing, and Bi's in Bi₂Se₃ by over half."], "caution": "Some of these results are doubtful; see the notes after them.", "structure": {"cell": {"a": 3.791, "c": 18.573}, "sites": [["Au", "3a", 0, 0, 0], ["Au", "3a", 0, 0, 0.162], ["Ga", "3a", 0, 0, 0.4137], ["Ge", "3a", 0, 0, 0.583]], "relaxed_in": "r²SCAN", "starting_structure": "a calculated one from the Alexandria database"}, "values": {"sites": {"Au1": {"Vzz_1e21_V_per_m2": -8.3, "asymmetry": 0.0, "Vzz_axis": "along c", "isotope": "197Au", "quadrupole_coupling_size_MHz": 110, "highest_NQR_line_MHz": 54.9}, "Au2": {"Vzz_1e21_V_per_m2": -8.41, "asymmetry": 0.0, "Vzz_axis": "along c", "isotope": "197Au", "quadrupole_coupling_size_MHz": 111, "highest_NQR_line_MHz": 55.6}, "Ga": {"Vzz_1e21_V_per_m2": 0.46, "asymmetry": 0.0, "isotope": "69Ga", "quadrupole_coupling_size_MHz": 1.9, "highest_NQR_line_MHz": 0.951}, "Ge": {"Vzz_1e21_V_per_m2": -1.82, "asymmetry": 0.0, "isotope": "73Ge", "quadrupole_coupling_size_MHz": 8.61, "highest_NQR_line_MHz": 1.44}}}, "ground_state": {"method": "r²SCAN", "program": "dft", "energy_above_hull_meV_per_atom": 147, "magnetic_order": "none"}, "notes_on_the_results": {"notes": ["By Löwdin's projections in the DFT code, Au1's d orbitals hold 9.56 electrons, and dxy + dx²−y² − (dxz + dyz)/2 − dz² is +0.02, with z along the axis of Vzz; Au2's d orbitals hold 9.59 electrons, and dxy + dx²−y² − (dxz + dyz)/2 − dz² is +0.04, with z along the axis of Vzz. These counts move charge from anions to cations, so they compare only between sites with like neighbours, and to about 0.03 electron. A positive imbalance makes Vzz more positive, but uneven p orbitals, which aren't counted, often outweigh it.", "The gradient at Au1 and Au2 is less sure than the known error says. Those of linear gold(I) were 11 to 38% too small, and those of square-planar gold(III) up to 1.9 mm/s off, most of all where the measured one is near zero.", "At Ga and Ge, a coarser mesh of k-points may change the gradient by up to a quarter, or by 0.04 × 10²¹ V/m² where it is small."]}, "run_times": {"this_property": ["r²SCAN single point with electric field gradients (4 atoms, 13,500 k-points): 3.3 min on 4 vCPUs (Intel Xeon).", "r²SCAN single point with electric field gradients on a coarser k-mesh as a check (4 atoms, 5,324 k-points): 17 s on 4 vCPUs (AMD EPYC).", "r²SCAN single point (4 atoms, 2,916 k-points): 54 s on 4 vCPUs (Intel Xeon).", "Together these used 18 vCPU-minutes."]}}